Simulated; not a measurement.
{"formula": "Na2PaTe3", "space_group": "C2/m", "property": "band gap", "method": {"name": "HSE06, without phonons or spin–orbit coupling", "program": "dft", "known_error": "We have no test on such magnets, and in our tests on four magnetic dioxides of actinides HSE06 missed the measured gap by 0.3 eV on average."}, "notes": ["Spin–orbit coupling, which is left out, splits the 5f bands of protactinium, and may change this gap markedly.", "HSE06 with spin–orbit coupling isn't set up here for magnets.", "Coordinates of k are in the reciprocal axes of the conventional cell.", "The remaining notes are on the crystal's structure and ground state.", "Few compounds of Pa have been made, so a missing competing phase is likelier than usual.", "A partly filled 5f shell has several states in r²SCAN, and a calculation can end in one that is up to 0.1 eV per atom above the lowest, with another gap and another ranking of the magnetic orders.", "Spin–orbit coupling, which is left out, splits the 5f bands of protactinium, and may change the band gap markedly.", "r²SCAN+rVV10 can choose the wrong magnetic order, or give one to a crystal that really has none."], "caution": "The crystal's structure or ground state is in some doubt; see the notes after the results.", "values": {"band_gap_eV": 2.33, "gap_type": "direct", "valence_top_at": "zone-boundary point k = (0, 1, 0)", "conduction_bottom_at": "zone-boundary point k = (0, 1, 0)", "least_direct_gap_eV": 2.33, "band_gap_with_spin_orbit_eV": null}, "structure": {"cell": {"a": 7.799, "b": 13.498, "c": 7.801, "beta": 109.5}, "sites": [["Na", "2a", 0, 0, 0], ["Na", "2d", 0, 0.5, 0.5], ["Na", "4g", 0, 0.3382, 0], ["Pa", "4h", 0, 0.1674, 0.5], ["Te", "4i", 0.2327, 0, 0.7392], ["Te", "8j", 0.2461, 0.1736, 0.261]], "relaxed_in": "r²SCAN+rVV10", "starting_structure": "a calculated one from the Alexandria database"}, "ground_state": {"method": "r²SCAN+rVV10", "program": "dft", "energy_above_hull_meV_per_atom": 0, "band_gap_eV": 0.88, "magnetic_order": "antiferromagnetic"}, "notes_on_the_results": {"notes": ["The remaining notes are on the crystal's structure and ground state.", "The ground state's moments on protactinium are the spins alone, without the orbital moments that spin–orbit coupling brings. The real moments on protactinium, and their order, may be quite different, or they may vanish."]}, "run_times": {"this_property": ["HSE06 single point with band energies, 2 runs (12 atoms, 3×3×3 k-mesh, bands at 6 k-points, spin-polarised): 7.2 to 10 min each on 16 vCPUs (Intel Xeon).", "PBEsol+U single point, 2 runs (12 atoms, 8 k-points, spin-polarised): 22 s to 5.5 min each on 4 vCPUs (Intel Xeon).", "PBEsol+U search for the lowest filling of the orbitals (12 atoms, 8 k-points, spin-polarised, light settings): 8.9 min on 4 vCPUs (Intel Xeon).", "Together these used 5.6 vCPU-hours."]}}